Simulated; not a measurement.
{"formula": "Hf3O3N2", "space_group": "Cm", "property": "band gap under pressure", "method": {"name": "r²SCAN, from cells of slightly less and more volume with the shape and atoms relaxed, at 0 K", "program": "dft", "known_error": "In our tests of r²SCAN on nine mostly stiff crystals without moments, the gap's dE/d ln V was on average 1.0 eV from the measured one and its dE/dP 7 meV per GPa, though a soft crystal's error per GPa can be many times that."}, "notes": ["The slopes leave out spin–orbit coupling, which can change them.", "The remaining notes are on the crystal's structure and ground state.", "The gap in r²SCAN is typically 20 to 30% too narrow, by our tests."], "caution": "Some of these results are doubtful; see the notes after them.", "structure": {"cell": {"a": 10.465, "b": 4.037, "c": 10.541, "beta": 90.37}, "sites": [["Hf", "2a", 0, 0, 0], ["Hf", "2a", 0.0023, 0, 0.378], ["Hf", "2a", 0.0527, 0, 0.6809], ["Hf", "2a", 0.6686, 0, 0.1891], ["Hf", "2a", 0.7135, 0, 0.5004], ["Hf", "2a", 0.7164, 0, 0.8716], ["O", "2a", 0.1076, 0, 0.1846], ["O", "2a", 0.1689, 0, 0.866], ["O", "2a", 0.8147, 0, 0.3211], ["O", "2a", 0.8191, 0, 0.0563], ["O", "2a", 0.9043, 0, 0.5531], ["O", "2a", 0.9083, 0, 0.8248], ["N", "2a", 0.1591, 0, 0.5114], ["N", "2a", 0.5565, 0, 0.3553], ["N", "2a", 0.5621, 0, 0.0102], ["N", "2a", 0.6225, 0, 0.6931]], "relaxed_in": "r²SCAN", "starting_structure": "a calculated one from the Alexandria database"}, "values": {"gap_slope_with_pressure_meV_per_GPa": 2.5, "gap_slope_with_log_volume_eV": -0.49, "least_direct_gap_slope_with_log_volume_eV": -1.15, "hydrostatic_bulk_modulus_GPa": 199}, "ground_state": {"method": "r²SCAN", "program": "dft", "energy_above_hull_meV_per_atom": 20, "band_gap_eV": 3.59, "band_gap_with_spin_orbit_eV": 3.56, "magnetic_order": "none"}, "notes_on_the_results": {"notes": ["With 2% less and more volume (steps of 0.02 in ln V), and the shape and atoms relaxed, the pressure changes by +4.13 and −3.81 GPa, which is a bulk modulus of 199 GPa. Each 1% of volume changes a by 0.34%, b by 0.28% and c by 0.37%, and the angles too.", "The r²SCAN gap changes by +9 meV when squeezed and by −10 meV when stretched, so dE/d ln V is −0.49 eV and dE/dP is 2.5 meV per GPa.", "The least direct gap changes by +23 meV when squeezed and by −23 meV when stretched, so its dE/d ln V is −1.15 eV and its dE/dP is 5.8 meV per GPa.", "A slope of under 1 eV in the volume is within the method's error, so even its sign is unsure.", "The remaining notes are on the crystal's structure and ground state.", "The crystal lies 20 meV per atom above another structure of this formula, one from our own calculations in space group Cmc2_1."]}, "run_times": {"this_property": ["r²SCAN relaxation in a fixed cell, 7 runs (16 atoms, 180 k-points): from 30 s (3 steps) to 57 s (5 steps) on 16 vCPUs (AMD EPYC), summing to 5.3 min.", "r²SCAN single point with band energies, 3 runs (16 atoms, 48 k-points, bands at 41 k-points): 27 to 29 s each on 4 vCPUs (AMD EPYC), summing to 83 s.", "Together these used 91 vCPU-minutes."]}}